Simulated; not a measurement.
{"formula": "Ba2LaMoO6", "space_group": "C2/m", "property": "magnetic ground state among collinear orders", "method": {"name": "r²SCAN+U (U = 2.7 eV on Mo)", "program": "dft", "known_error": "On oxides and halides with a U in our tests, it told rightly whether a magnet has a net moment or is an antiferromagnet in 158 of 184, missed measured ordered moments by 0.3 μB on average, and gave an order to 10 of 11 that really have none. Its competing phases and elements may have used one too. Put on one zero, their energies agreed within 0.13 meV per atom in nine of ten, but about one magnetic run in fifty ended in another state."}, "notes": ["The moments are spins alone, and a site's is that within a sphere whose radius is about 0.4 of its atom's shortest bond. That holds only a third to three quarters of a 4d or 5d ion's spin.", "The gap in r²SCAN+U may be too narrow, but a U on Mo or W can also open a gap in a crystal that is really a metal.", "A U can give moments to a compound with one d electron that really has none, as it does the metal SrVO₃, and VO₂, whose ions really pair."], "caution": "Some of these results are doubtful; see the notes after them.", "values": {"magnetic_order": "antiferromagnetic", "kind_of_order_is_decided_in_this_method": true, "net_moment_μB_per_formula_unit": 0.0, "site_moments_μB": {"Mo": [0.52, -0.52]}, "list_of_orders": [{"order": "the ground state's order (spins opposed in half of the Mo–Mo pairs at 6.05 Å, 2/3 at 6.10 Å and all at 6.17 Å)", "energy_meV_per_magnetic_atom": -10.8}, {"order": "spins opposed in half of the Mo–Mo pairs at 6.05 Å, 2/3 at 6.10 Å and none at 6.17 Å", "energy_meV_per_magnetic_atom": -6.8}, {"order": "spins opposed in all of the Mo–Mo pairs at 6.05 Å, none at 6.10 Å and all at 6.17 Å", "energy_meV_per_magnetic_atom": -4.5}, {"order": "spins opposed in none of the Mo–Mo pairs at 6.05 Å, 2/3 at 6.10 Å and all at 6.17 Å", "energy_meV_per_magnetic_atom": -4.4}, {"order": "parallel spins", "energy_meV_per_magnetic_atom": 0}]}, "structure": {"cell": {"a": 10.435, "b": 6.107, "c": 6.168, "beta": 125.54}, "sites": [["Ba", "4i", 0.2471, 0, 0.7376], ["La", "2a", 0, 0, 0], ["Mo", "2d", 0, 0.5, 0.5], ["O", "4i", 0.2807, 0, 0.2126], ["O", "8j", 0.0385, 0.2666, 0.3105]], "relaxed_in": "r²SCAN+U (U = 2.7 eV on Mo)", "starting_structure": "a calculated one, made by putting other elements into a structure from the Materials Project or the Crystallography Open Database and relaxing it with the learned potential PET-OMat"}, "ground_state": {"method": "r²SCAN+U", "program": "dft", "energy_above_hull_meV_per_atom": 16}, "notes_on_the_results": {"notes": ["By their coarse meshes of k-points, the list's energies can be several meV off.", "Spins are opposed in half of the Mo–Mo pairs at 6.05 Å and in 2/3 at 6.10 Å. The spins form alternating (1 1 −1) layers, 4.3 Å apart. With its spins parallel, the net moment is 1.00 μB per formula unit, which counts the spin outside the spheres too.", "This is the lowest state found from seven collinear starts. The list's distances and energies, per Mo, are from rougher runs with fewer k-points, on the structure relaxed from parallel spins. With the full k-points, and relaxed only where that promised a gain, this state lies 10.8 meV per Mo below parallel spins. Relaxing this order promised next to no gain, so its structure is the one to which the parallel start relaxed. The list leaves out further states, from +0.3 up.", "The electrons with a U may settle in several states, and this is the lowest that a search found in this cell."]}}